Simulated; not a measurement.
{"formula": "MgZrIr", "space_group": "Pnma", "property": "Mössbauer parameters", "of": {"nucleus": "193Ir"}, "method": {"name": "r²SCAN", "program": "dft", "known_error": "These runs use's own PAW data, which differ from the ground state's."}, "notes": ["Spin–orbit coupling is left out, which can move the gradients at and beside Ir. In our tests it moved some heavy elements' by next to nothing, and Bi's in Bi₂Se₃ by over half.", "Where the asymmetry is near 1, the signs and Vzz's axis say little."], "values": {"sites": {"Ir": {"isomer_shift_mm_per_s": 1.88, "quadrupole_splitting_mm_per_s": 2.66, "Vzz_1e21_V_per_m2": 15.3, "asymmetry": 0.9, "Vzz_axis": "at 48° to its shortest bond (to Mg)"}}}, "structure": {"cell": {"a": 5.61, "b": 4.713, "c": 8.23}, "sites": [["Mg", "4c", 0.0107, 0.25, 0.2263], ["Zr", "4c", 0.1812, 0.25, 0.5893], ["Ir", "4c", 0.2031, 0.25, 0.9306]], "relaxed_in": "r²SCAN", "starting_structure": "a guess, made by putting other elements into another crystal's structure, and relaxing or resizing it with learned potentials"}, "ground_state": {"method": "r²SCAN", "program": "dft", "energy_above_hull_meV_per_atom": 0, "magnetic_order": "none"}, "notes_on_the_results": {"notes": ["The parameters are for atoms at rest. Velocities are for the γ ray of 73 keV. The splitting has the sign of eQVzz, for the ground level's tabulated quadrupole moment Q of +751 mb (Stone, IAEA, INDC(NDS)-0833, 2021).", "By Löwdin's projections in the DFT code, Ir's d orbitals hold 8.20 electrons, and dxy + dx²−y² − (dxz + dyz)/2 − dz² is +0.04, with z along the axis of Vzz. These counts move charge from anions to cations, so they compare only between sites with like neighbours, and to about 0.03 electron. A positive imbalance makes Vzz more positive, but uneven p orbitals, which aren't counted, often outweigh it.", "The isomer shift is against Ir metal, from the density at the nucleus by a straight line that is fitted to the measured shifts of 7 sites. So few sites make the known error itself unsure, and five of them are complex ions, which we calculated in salts of our own choice."]}, "run_times": {"this_property": ["r²SCAN single point with electric field gradients (12 atoms, 864 k-points): 2.4 min on 4 vCPUs (Intel Xeon).", "r²SCAN single point with electric field gradients on a coarser k-mesh as a check (12 atoms, 420 k-points): 50 s on 4 vCPUs (Intel Xeon).", "r²SCAN single point (12 atoms, 420 k-points): 11 s on 16 vCPUs (AMD EPYC).", "Together these used 16 vCPU-minutes."]}}